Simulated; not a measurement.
{"formula": "BiV5O10", "space_group": "P1", "property": "Bader charges", "method": {"name": "r²SCAN+U (U = 1 eV on V), with Bader's analysis of the density", "program": "our DFT code", "known_error": "In our tests on over 100 crystals, our DFT code's and VASP's mean charges of an element differed by 0.01 e in the median, and by about 0.3 e at most, in perchlorates, where our DFT code's match a calculation with all the electrons."}, "notes": ["Sites are numbered by element in the order of the structure's list, and are given only where an element's atoms differ by 0.05 e or more.", "A Bader charge is not an oxidation state: in a salt it's usually smaller, and in an alloy it also counts how the atoms share the space.", "Our own script averages the atoms' charges, and gives any maximum of the density on a bond between two like atoms of a non-metal or metalloid to those atoms.", "The values leave out spin–orbit coupling.", "The remaining notes are on the crystal's structure and ground state.", "In our tests on oxides, the gap in r²SCAN with a U missed measured ones by 0.5 eV on average, and was about as often too wide as too narrow.", "r²SCAN+U can choose the wrong magnetic order, or give one to a crystal that really has none."], "caution": "The crystal's structure or ground state is in some doubt; see the notes after the results.", "values": {"mean_charges_e": {"Bi": 1.41, "V": 2.11, "O": -1.2}, "charges_of_unlike_sites_e": {"Bi1": 1.44, "Bi2": 1.37, "Bi3": 1.38, "Bi4": 1.43, "V1": 2.2, "V2": 2.18, "V3": 2.19, "V4": 2.01, "V5": 2.03, "V6": 2.02, "V7": 2.02, "V8": 2.17, "V9": 2.17, "V10": 2.18, "V11": 2.19, "V12": 2.17, "V13": 2.02, "V14": 2.02, "V15": 2.15, "V16": 2.18, "V17": 2.14, "V18": 2.18, "V19": 2.04, "V20": 2.02, "O1": -1.17, "O2": -1.24, "O3": -1.15, "O4": -1.25, "O5": -1.19, "O6": -1.26, "O7": -1.2, "O8": -1.2, "O9": -1.25, "O10": -1.26, "O11": -1.19, "O12": -1.23, "O13": -1.15, "O14": -1.17, "O15": -1.23, "O16": -1.15, "O17": -1.24, "O18": -1.25, "O19": -1.14, "O20": -1.26, "O21": -1.2, "O22": -1.18, "O23": -1.24, "O24": -1.16, "O25": -1.16, "O26": -1.24, "O27": -1.18, "O28": -1.15, "O29": -1.15, "O30": -1.16, "O31": -1.25, "O32": -1.16, "O33": -1.22, "O34": -1.23, "O35": -1.15, "O36": -1.25, "O37": -1.16, "O38": -1.14, "O39": -1.18, "O40": -1.14}, "mean_basin_volumes_Å3": {"Bi": 24.5, "V": 7.3, "O": 12.2}}, "structure": {"cell": {"a": 9.852, "b": 9.835, "c": 10.271, "alpha": 118.68, "beta": 118.71, "gamma": 89.98}, "sites": [["Bi", "1a", 0, 0, 0], ["Bi", "1a", 0.1965, 0.202, 0.4147], ["Bi", "1a", 0.4178, 0.4291, 0.8575], ["Bi", "1a", 0.6216, 0.6424, 0.2739], ["V", "1a", 0.0409, 0.5759, 0.4357], ["V", "1a", 0.0493, 0.2483, 0.8344], ["V", "1a", 0.1652, 0.9928, 0.6426], ["V", "1a", 0.1813, 0.6639, 0.0384], ["V", "1a", 0.2412, 0.7699, 0.8326], ["V", "1a", 0.2537, 0.4449, 0.232], ["V", "1a", 0.3668, 0.1885, 0.0388], ["V", "1a", 0.3793, 0.8594, 0.4389], ["V", "1a", 0.4364, 0.9745, 0.2319], ["V", "1a", 0.4555, 0.6438, 0.6358], ["V", "1a", 0.5726, 0.3908, 0.4435], ["V", "1a", 0.5768, 0.0587, 0.8342], ["V", "1a", 0.6379, 0.1684, 0.6356], ["V", "1a", 0.6557, 0.8481, 0.0386], ["V", "1a", 0.7673, 0.5848, 0.8325], ["V", "1a", 0.7794, 0.2563, 0.2303], ["V", "1a", 0.8414, 0.3777, 0.0407], ["V", "1a", 0.8538, 0.051, 0.4417], ["V", "1a", 0.9648, 0.7868, 0.234], ["V", "1a", 0.9801, 0.4646, 0.6348], ["O", "1a", 0.0172, 0.6552, 0.6324], ["O", "1a", 0.0126, 0.3648, 0.4277], ["O", "1a", 0.0493, 0.7577, 0.4371], ["O", "1a", 0.0563, 0.0245, 0.4328], ["O", "1a", 0.0628, 0.45, 0.2346], ["O", "1a", 0.157, 0.2035, 0.0281], ["O", "1a", 0.1552, 0.7814, 0.2364], ["O", "1a", 0.1763, 0.4679, 0.0334], ["O", "1a", 0.2046, 0.8693, 0.0367], ["O", "1a", 0.2179, 0.5687, 0.8405], ["O", "1a", 0.2509, 0.9623, 0.8332], ["O", "1a", 0.2585, 0.2249, 0.8376], ["O", "1a", 0.2709, 0.6458, 0.6289], ["O", "1a", 0.3467, 0.9851, 0.6333], ["O", "1a", 0.3635, 0.4107, 0.4318], ["O", "1a", 0.3725, 0.6784, 0.4376], ["O", "1a", 0.3999, 0.06, 0.4285], ["O", "1a", 0.4231, 0.7741, 0.2456], ["O", "1a", 0.4497, 0.1598, 0.2435], ["O", "1a", 0.4618, 0.4232, 0.2403], ["O", "1a", 0.4644, 0.8503, 0.0386], ["O", "1a", 0.5582, 0.1824, 0.0387], ["O", "1a", 0.5622, 0.6138, 0.8388], ["O", "1a", 0.5693, 0.8763, 0.8344], ["O", "1a", 0.6017, 0.9767, 0.6368], ["O", "1a", 0.6071, 0.2664, 0.843], ["O", "1a", 0.6407, 0.3625, 0.6355], ["O", "1a", 0.649, 0.6149, 0.6366], ["O", "1a", 0.6698, 0.0537, 0.4337], ["O", "1a", 0.7476, 0.3782, 0.4306], ["O", "1a", 0.7658, 0.8161, 0.2442], ["O", "1a", 0.7773, 0.0796, 0.2402], ["O", "1a", 0.8089, 0.4641, 0.2401], ["O", "1a", 0.8112, 0.167, 0.0319], ["O", "1a", 0.8421, 0.555, 0.0329], ["O", "1a", 0.8556, 0.8183, 0.0341], ["O", "1a", 0.871, 0.2545, 0.8386], ["O", "1a", 0.9478, 0.5787, 0.8364], ["O", "1a", 0.9772, 0.2728, 0.6379], ["O", "1a", 0.9719, 0.0185, 0.6331]], "relaxed_in": "r²SCAN+U (U = 1 eV on V)", "starting_structure": "a calculated one from the Materials Project"}, "ground_state": {"method": "r²SCAN+U", "program": "our DFT code", "energy_above_hull_meV_per_atom": 9, "magnetic_order": "ferromagnetic"}, "notes_on_the_results": {"notes": ["The remaining notes are on the crystal's structure and ground state.", "The ground state's band edges weren't searched for again with spin–orbit coupling, so its gap with that may be too wide."]}, "run_times": {"this_property": ["Our DFT code, r²SCAN+U single point with Bader charges (64 atoms, 4×4×4 k-mesh, spin-polarised): 16 min on 16 vCPUs (AMD EPYC)."]}}